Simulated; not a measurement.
{"material": "amorphous Al₀.₈In₀.₂O₁.₅ on GaN", "family": "amorphous insulators on GaN and silicon carbide", "design": {"channel": "GaN", "host": "Al", "guest": "In", "share": 0.2, "nitrogen": 0}, "what": "one periodic stack of amorphous Al₀.₈In₀.₂O₁.₅ and GaN(0001), with two interfaces", "formula": "Al40Ga120In10H18N120O84", "method": "Quenched from the melt with the learned potential PET-MAD, and partly relaxed in r²SCAN with the channel's inner planes held. The barriers use this stack's line-up, HSE06 edges for the channel, and dielectric-dependent PBE0 edges for the vibrating glass. The channel is two mirrored halves, whose backs are capped with hydrogen and face each other across a gap.", "check_against_measurements": {"summary": "Barriers for holes were compared with 18 photoemission values from three groups, mostly of simple oxides on GaN. A change of insulator within one group's values was 0.63 eV off, against 1.03 eV for predicting no change, but among the metal oxides alone it was hardly better than predicting no change. Barriers for electrons failed the same check (1.6 eV off, no better than no change), and oxynitrides, the interface's own dipole and the other properties are unchecked.", "properties": {"barrier for holes": {"bar": "missed, with an error in a change of 0.63 eV, where 0.5 was allowed and predicting no change gives 1.03", "least_change_taken_as_resolved": "0.65 eV"}}, "failed": {"barrier for electrons": "an error in a change of 1.63 eV, against a bar of 0.50 and 1.60 for predicting no change"}}, "known_limit": "Against 12 measured cases on GaN and SiC, ten of this method's conduction edges were within about 0.8 eV, as often high as low. MgO's was about 3 eV too low, and that of an oxide of Al and Ti 1.5 eV too high. So a change in the barrier for electrons between insulators was no better than predicting none.", "caveats": ["By our own rule, a cell is partly crystallised if its cations' strongest Bragg peak is over half a perfect crystal's. Glassy ones have 0.15 to 0.4 of it, and some lie between.", "The hybrid's gaps of these glasses can miss those of real films by about 2 eV either way. Silica's is 9.9 eV against a measured 8.9 (Afanas'ev and Stesmans, 2000), and MgO's barriers on GaN are 2.3 eV for holes and 0.1 for electrons, against a measured 1.2 and 2.8 (Supardan and colleagues, 2019)."], "against_photoemission": "This very pair wasn't compared. In the check's Al₂O₃ on GaN, the insulator's conduction edge over the channel's valence edge is 0.13 eV above the median of 3 series of measurements (whose values span 0.8 eV), and the barrier for holes is within 0.1 eV of the median of 2 series of measurements (whose values span 0.8 eV). This design may miss by another amount.", "quench_ps": 13.8, "partly_crystallised": false, "strongest_bragg_peak_of_the_cations": 0.254, "barriers_ev": {"electrons": 0.837, "holes": 1.584}, "r2scan_gap_at_one_k_point_ev": 2.373, "largest_force_left_ev_angstrom": 0.14, "structure_from_learned_potential": {"lattice_angstrom": [[9.567, 5.524, 0.0], [-9.567, 5.524, 0.0], [0.0, 0.0, 46.163]], "sites_fractional": [["Ga", 0.0041, 0.507, 0.607], ["Ga", 0.1697, 0.8372, 0.6083], ["Ga", 0.9993, 0.0016, 0.6066], ["Ga", 0.1682, 0.3392, 0.6078], ["Ga", 0.3412, 0.6703, 0.6083], ["Ga", 0.3327, 0.1671, 0.6075], ["Ga", 0.4999, 0.5016, 0.6083], ["Ga", 0.6716, 0.8478, 0.6097], ["Ga", 0.5013, 0.0049, 0.6053], ["Ga", 0.6633, 0.3377, 0.608], ["Ga", 0.8334, 0.6724, 0.6082], ["Ga", 0.8387, 0.1754, 0.6049], ["N", 0.1734, 0.6721, 0.5947], ["N", 0.3319, 0.0019, 0.593], ["N", 0.1663, 0.1698, 0.5944], ["N", 0.3352, 0.5028, 0.5935], ["N", 0.504, 0.8378, 0.5934], ["N", 0.4983, 0.3347, 0.5935], ["N", 0.6661, 0.6746, 0.5957], ["N", 0.8359, 0.0057, 0.5931], ["N", 0.6689, 0.1738, 0.5936], ["N", 0.8331, 0.5045, 0.5945], ["N", 0.0022, 0.8355, 0.594], ["N", 0.0056, 0.3427, 0.5928], ["Ga", 0.1684, 0.6677, 0.5519], ["Ga", 0.3326, 1.0, 0.5512], ["Ga", 0.1669, 0.1673, 0.5518], ["Ga", 0.3337, 0.5003, 0.5517], ["Ga", 0.5007, 0.8331, 0.5515], ["Ga", 0.4997, 0.3334, 0.5515], ["Ga", 0.6663, 0.6679, 0.5525], ["Ga", 0.8331, 0.9997, 0.5512], ["Ga", 0.6668, 0.1679, 0.5512], ["Ga", 0.8331, 0.5005, 0.5519], ["Ga", 0.0005, 0.8332, 0.5517], ["Ga", 0.0017, 0.3351, 0.551], ["N", 0.0, 0.5, 0.5377], ["N", 0.1667, 0.8333, 0.5377], ["N", 0.0, 0.0, 0.5377], ["N", 0.1667, 0.3333, 0.5377], ["N", 0.3333, 0.6667, 0.5377], ["N", 0.3333, 0.1667, 0.5377], ["N", 0.5, 0.5, 0.5377], ["N", 0.6667, 0.8333, 0.5377], ["N", 0.5, 0.0, 0.5377], ["N", 0.6667, 0.3333, 0.5377], ["N", 0.8333, 0.6667, 0.5377], ["N", 0.8333, 0.1667, 0.5377], ["Ga", 0.0, 0.5, 0.4953], ["Ga", 0.1667, 0.8333, 0.4953], ["Ga", 0.0, 0.0, 0.4953], ["Ga", 0.1667, 0.3333, 0.4953], ["Ga", 0.3333, 0.6667, 0.4953], ["Ga", 0.3333, 0.1667, 0.4953], ["Ga", 0.5, 0.5, 0.4953], ["Ga", 0.6667, 0.8333, 0.4953], ["Ga", 0.5, 0.0, 0.4953], ["Ga", 0.6667, 0.3333, 0.4953], ["Ga", 0.8333, 0.6667, 0.4953], ["Ga", 0.8333, 0.1667, 0.4953], ["N", 0.1667, 0.6667, 0.4814], ["N", 0.3333, 1.0, 0.4814], ["N", 0.1667, 0.1667, 0.4814], ["N", 0.3333, 0.5, 0.4814], ["N", 0.5, 0.8333, 0.4814], ["N", 0.5, 0.3333, 0.4814], ["N", 0.6667, 0.6667, 0.4814], ["N", 0.8333, 1.0, 0.4814], ["N", 0.6667, 0.1667, 0.4814], ["N", 0.8333, 0.5, 0.4814], ["N", 0.0, 0.8333, 0.4814], ["N", 1.0, 0.3333, 0.4814], ["Ga", 0.1667, 0.6667, 0.439], ["Ga", 0.3333, 1.0, 0.439], ["Ga", 0.1667, 0.1667, 0.439], ["Ga", 0.3333, 0.5, 0.439], ["Ga", 0.5, 0.8333, 0.439], ["Ga", 0.5, 0.3333, 0.439], ["Ga", 0.6667, 0.6667, 0.439], ["Ga", 0.8333, 1.0, 0.439], ["Ga", 0.6667, 0.1667, 0.439], ["Ga", 0.8333, 0.5, 0.439], ["Ga", 0.0, 0.8333, 0.439], ["Ga", 1.0, 0.3333, 0.439], ["N", 0.0, 0.5, 0.4251], ["N", 0.1667, 0.8333, 0.4251], ["N", 0.0, 0.0, 0.4251], ["N", 0.1667, 0.3333, 0.4251], ["N", 0.3333, 0.6667, 0.4251], ["N", 0.3333, 0.1667, 0.4251], ["N", 0.5, 0.5, 0.4251], ["N", 0.6667, 0.8333, 0.4251], ["N", 0.5, 0.0, 0.4251], ["N", 0.6667, 0.3333, 0.4251], ["N", 0.8333, 0.6667, 0.4251], ["N", 0.8333, 0.1667, 0.4251], ["Ga", 0.0, 0.5, 0.3828], ["Ga", 0.1667, 0.8333, 0.3828], ["Ga", 0.0, 0.0, 0.3828], ["Ga", 0.1667, 0.3333, 0.3828], ["Ga", 0.3333, 0.6667, 0.3828], ["Ga", 0.3333, 0.1667, 0.3828], ["Ga", 0.5, 0.5, 0.3828], ["Ga", 0.6667, 0.8333, 0.3828], ["Ga", 0.5, 0.0, 0.3828], ["Ga", 0.6667, 0.3333, 0.3828], ["Ga", 0.8333, 0.6667, 0.3828], ["Ga", 0.8333, 0.1667, 0.3828], ["N", 0.1667, 0.6667, 0.3689], ["N", 0.3333, 1.0, 0.3689], ["N", 0.1667, 0.1667, 0.3689], ["N", 0.3333, 0.5, 0.3689], ["N", 0.5, 0.8333, 0.3689], ["N", 0.5, 0.3333, 0.3689], ["N", 0.6667, 0.6667, 0.3689], ["N", 0.8333, 1.0, 0.3689], ["N", 0.6667, 0.1667, 0.3689], ["N", 0.8333, 0.5, 0.3689], ["N", 0.0, 0.8333, 0.3689], ["N", 1.0, 0.3333, 0.3689], ["H", 0.3333, 1.0, 0.3468], ["H", 0.1667, 0.1667, 0.3468], ["H", 0.3333, 0.5, 0.3468], ["H", 0.5, 0.8333, 0.3468], ["H", 0.6667, 0.6667, 0.3468], ["H", 0.6667, 0.1667, 0.3468], ["H", 0.8333, 0.5, 0.3468], ["H", 0.0, 0.8333, 0.3468], ["H", 1.0, 0.3333, 0.3468], ["Ga", 0.0061, 0.4988, 0.0013], ["Ga", 0.1727, 0.8286, 0.0004], ["Ga", 0.0039, 0.9939, 0.0005], ["Ga", 0.1674, 0.3226, 0.9978], ["Ga", 0.3347, 0.6556, 0.9983], ["Ga", 0.3364, 0.1607, 0.9997], ["Ga", 0.5043, 0.4916, 0.0006], ["Ga", 0.6677, 0.8273, 0.9986], ["Ga", 0.5012, 0.9974, 0.9977], ["Ga", 0.6769, 0.3282, 0.0004], ["Ga", 0.8366, 0.6643, 0.0045], ["Ga", 0.8382, 0.1631, 0.0012], ["N", 0.1737, 0.6629, 0.0141], ["N", 0.3375, 0.996, 0.0138], ["N", 0.1696, 0.1599, 0.014], ["N", 0.3354, 0.4895, 0.0131], ["N", 0.4993, 0.8285, 0.012], ["N", 0.5067, 0.3265, 0.0137], ["N", 0.6663, 0.6625, 0.0145], ["N", 0.8356, 0.9938, 0.0132], ["N", 0.6686, 0.1597, 0.0139], ["N", 0.8387, 0.4971, 0.0154], ["N", 0.0049, 0.8303, 0.0151], ["N", 0.0053, 0.3295, 0.0141], ["Ga", 0.168, 0.6664, 0.0562], ["Ga", 0.3345, 0.9998, 0.0559], ["Ga", 0.1673, 0.1664, 0.056], ["Ga", 0.333, 0.4984, 0.0556], ["Ga", 0.4994, 0.8329, 0.055], ["Ga", 0.5009, 0.3324, 0.056], ["Ga", 0.6658, 0.6665, 0.0566], ["Ga", 0.8335, 0.9988, 0.0559], ["Ga", 0.6663, 0.1655, 0.0561], ["Ga", 0.834, 0.499, 0.0571], ["Ga", 0.0016, 0.834, 0.0569], ["Ga", 0.0014, 0.3327, 0.0561], ["N", 0.0, 0.5, 0.0701], ["N", 0.1667, 0.8333, 0.0701], ["N", 0.0, 0.0, 0.0701], ["N", 0.1667, 0.3333, 0.0701], ["N", 0.3333, 0.6667, 0.0701], ["N", 0.3333, 0.1667, 0.0701], ["N", 0.5, 0.5, 0.0701], ["N", 0.6667, 0.8333, 0.0701], ["N", 0.5, 0.0, 0.0701], ["N", 0.6667, 0.3333, 0.0701], ["N", 0.8333, 0.6667, 0.0701], ["N", 0.8333, 0.1667, 0.0701], ["Ga", 0.0, 0.5, 0.1125], ["Ga", 0.1667, 0.8333, 0.1125], ["Ga", 0.0, 0.0, 0.1125], ["Ga", 0.1667, 0.3333, 0.1125], ["Ga", 0.3333, 0.6667, 0.1125], ["Ga", 0.3333, 0.1667, 0.1125], ["Ga", 0.5, 0.5, 0.1125], ["Ga", 0.6667, 0.8333, 0.1125], ["Ga", 0.5, 0.0, 0.1125], ["Ga", 0.6667, 0.3333, 0.1125], ["Ga", 0.8333, 0.6667, 0.1125], ["Ga", 0.8333, 0.1667, 0.1125], ["N", 0.1667, 0.6667, 0.1264], ["N", 0.3333, 1.0, 0.1264], ["N", 0.1667, 0.1667, 0.1264], ["N", 0.3333, 0.5, 0.1264], ["N", 0.5, 0.8333, 0.1264], ["N", 0.5, 0.3333, 0.1264], ["N", 0.6667, 0.6667, 0.1264], ["N", 0.8333, 1.0, 0.1264], ["N", 0.6667, 0.1667, 0.1264], ["N", 0.8333, 0.5, 0.1264], ["N", 0.0, 0.8333, 0.1264], ["N", 1.0, 0.3333, 0.1264], ["Ga", 0.1667, 0.6667, 0.1688], ["Ga", 0.3333, 1.0, 0.1688], ["Ga", 0.1667, 0.1667, 0.1688], ["Ga", 0.3333, 0.5, 0.1688], ["Ga", 0.5, 0.8333, 0.1688], ["Ga", 0.5, 0.3333, 0.1688], ["Ga", 0.6667, 0.6667, 0.1688], ["Ga", 0.8333, 1.0, 0.1688], ["Ga", 0.6667, 0.1667, 0.1688], ["Ga", 0.8333, 0.5, 0.1688], ["Ga", 0.0, 0.8333, 0.1688], ["Ga", 1.0, 0.3333, 0.1688], ["N", 0.0, 0.5, 0.1826], ["N", 0.1667, 0.8333, 0.1826], ["N", 0.0, 0.0, 0.1826], ["N", 0.1667, 0.3333, 0.1826], ["N", 0.3333, 0.6667, 0.1826], ["N", 0.3333, 0.1667, 0.1826], ["N", 0.5, 0.5, 0.1826], ["N", 0.6667, 0.8333, 0.1826], ["N", 0.5, 0.0, 0.1826], ["N", 0.6667, 0.3333, 0.1826], ["N", 0.8333, 0.6667, 0.1826], ["N", 0.8333, 0.1667, 0.1826], ["Ga", 0.0, 0.5, 0.225], ["Ga", 0.1667, 0.8333, 0.225], ["Ga", 0.0, 0.0, 0.225], ["Ga", 0.1667, 0.3333, 0.225], ["Ga", 0.3333, 0.6667, 0.225], ["Ga", 0.3333, 0.1667, 0.225], ["Ga", 0.5, 0.5, 0.225], ["Ga", 0.6667, 0.8333, 0.225], ["Ga", 0.5, 0.0, 0.225], ["Ga", 0.6667, 0.3333, 0.225], ["Ga", 0.8333, 0.6667, 0.225], ["Ga", 0.8333, 0.1667, 0.225], ["N", 0.1667, 0.6667, 0.2389], ["N", 0.3333, 1.0, 0.2389], ["N", 0.1667, 0.1667, 0.2389], ["N", 0.3333, 0.5, 0.2389], ["N", 0.5, 0.8333, 0.2389], ["N", 0.5, 0.3333, 0.2389], ["N", 0.6667, 0.6667, 0.2389], ["N", 0.8333, 1.0, 0.2389], ["N", 0.6667, 0.1667, 0.2389], ["N", 0.8333, 0.5, 0.2389], ["N", 0.0, 0.8333, 0.2389], ["N", 1.0, 0.3333, 0.2389], ["H", 0.3333, 1.0, 0.261], ["H", 0.1667, 0.1667, 0.261], ["H", 0.3333, 0.5, 0.261], ["H", 0.5, 0.8333, 0.261], ["H", 0.6667, 0.6667, 0.261], ["H", 0.6667, 0.1667, 0.261], ["H", 0.8333, 0.5, 0.261], ["H", 0.0, 0.8333, 0.261], ["H", 1.0, 0.3333, 0.261], ["Al", 0.8902, 0.9603, 0.8828], ["O", 0.7112, 0.086, 0.8136], ["O", 0.3083, 0.9358, 0.9074], ["O", 0.84, 0.6677, 0.9638], ["Al", 0.5008, 0.7552, 0.7677], ["Al", 0.7039, 0.505, 0.9504], ["Al", 0.2803, 0.4783, 0.7992], ["O", 0.4797, 0.4689, 0.6476], ["O", 0.5583, 0.6596, 0.7453], ["Al", 0.0567, 0.1733, 0.7861], ["O", 0.3244, 0.9948, 0.7428], ["O", 0.6191, 0.1855, 0.7457], ["O", 0.3334, 0.3228, 0.689], ["O", 0.4567, 0.1571, 0.6916], ["O", 0.4811, 0.2618, 0.8042], ["In", 0.6677, 0.3314, 0.8916], ["O", 0.9339, 0.6522, 0.6906], ["Al", 0.3479, 0.4438, 0.8721], ["Al", 0.4973, 0.8495, 0.6644], ["Al", 0.4482, 0.2223, 0.84], ["O", 0.2388, 0.6641, 0.91], ["O", 0.7847, 0.771, 0.6948], ["O", 0.4436, 0.6328, 0.8756], ["O", 0.7631, 0.9171, 0.741], ["O", 0.2659, 0.8441, 0.7935], ["O", 0.2131, 0.1557, 0.9141], ["O", 0.5407, 0.842, 0.9115], ["O", 0.1554, 0.8216, 0.9614], ["O", 0.6529, 0.3486, 0.6486], ["Al", 0.398, 0.0624, 0.9347], ["O", 0.8383, 0.1736, 0.9614], ["O", 0.1844, 0.3507, 0.6478], ["O", 0.6776, 0.9135, 0.6489], ["O", 0.3551, 0.7427, 0.7454], ["In", 0.6804, 0.0112, 0.9354], ["O", 0.8669, 0.2054, 0.6439], ["O", 0.1708, 0.8346, 0.6493], ["O", 0.5385, 0.7965, 0.6976], ["O", 0.9022, 0.3497, 0.852], ["O", 0.8165, 0.0417, 0.8623], ["Al", 0.3357, 0.7096, 0.7081], ["O", 0.0884, 0.3501, 0.7927], ["O", 0.7296, 0.1459, 0.6918], ["O", 0.0516, 0.0208, 0.8634], ["O", 0.0549, 0.1071, 0.7501], ["Al", 0.6636, 0.7833, 0.7181], ["O", 0.0118, 0.7535, 0.7445], ["O", 0.6579, 0.8235, 0.9589], ["O", 0.9377, 0.0349, 0.8095], ["O", 0.3974, 0.3096, 0.8653], ["Al", 0.3631, 0.2674, 0.7817], ["O", 0.6347, 0.7999, 0.8237], ["O", 0.9411, 0.1001, 0.6945], ["O", 0.3946, 0.8065, 0.8517], ["Al", 0.4623, 0.1566, 0.7294], ["O", 0.3195, 0.6042, 0.9592], ["O", 0.6079, 0.2321, 0.8514], ["O", 0.1093, 0.7032, 0.8665], ["O", 0.0022, 0.5228, 0.6473], ["O", 0.1958, 0.1525, 0.7996], ["Al", 0.9711, 0.4192, 0.7882], ["O", 0.6074, 0.4653, 0.6964], ["In", 0.2506, 0.8634, 0.8379], ["In", 0.8258, 0.3468, 0.667], ["O", 0.3875, 0.4467, 0.9136], ["Al", 0.3744, 0.2955, 0.9317], ["Al", 0.3414, 0.4857, 0.6658], ["Al", 0.0815, 0.0092, 0.8254], ["O", 0.7336, 0.3677, 0.9608], ["Al", 0.8995, 0.0737, 0.732], ["O", 0.1659, 0.2995, 0.8722], ["O", 0.71, 0.5184, 0.9135], ["O", 0.3822, 0.6686, 0.6477], ["Al", 0.9934, 0.591, 0.7239], ["In", 0.9595, 0.2472, 0.8832], ["O", 0.8276, 0.5345, 0.8667], ["Al", 0.0, 0.8074, 0.9496], ["In", 0.4232, 0.4532, 0.7281], ["O", 0.7907, 0.3107, 0.794], ["O", 0.3303, 0.5443, 0.7011], ["O", 0.7621, 0.2263, 0.9116], ["In", 0.0509, 0.7144, 0.786], ["O", 0.9969, 0.7454, 0.9139], ["O", 0.5372, 0.4825, 0.9605], ["O", 0.8654, 0.4104, 0.7109], ["Al", 0.0848, 0.6747, 0.6698], ["Al", 0.7653, 0.9713, 0.8269], ["O", 0.0097, 0.5312, 0.7589], ["O", 0.0213, 0.555, 0.8148], ["Al", 0.1638, 0.5292, 0.9374], ["Al", 0.3994, 0.7578, 0.8882], ["Al", 0.1625, 0.7713, 0.903], ["O", 0.4873, 0.2321, 0.9167], ["O", 0.981, 0.9957, 0.6467], ["Al", 0.8041, 0.0676, 0.6691], ["O", 0.0095, 0.9706, 0.9595], ["Al", 0.2178, 0.1647, 0.8754], ["Al", 0.7554, 0.6057, 0.6815], ["O", 0.1017, 0.967, 0.6921], ["O", 0.5487, 0.9431, 0.7713], ["Al", 0.8369, 0.6575, 0.8922], ["O", 0.3451, 0.1604, 0.96], ["O", 0.159, 0.2817, 0.9588], ["O", 0.5077, 0.0222, 0.9573], ["O", 0.2842, 0.0646, 0.8468], ["Al", 0.3705, 0.89, 0.7635], ["O", 0.9287, 0.0745, 0.9136], ["O", 0.3312, 0.146, 0.6477], ["O", 0.049, 0.8418, 0.8185], ["Al", 0.0729, 0.1273, 0.9378], ["Al", 0.749, 0.2459, 0.8304], ["Al", 0.487, 0.3213, 0.6712], ["O", 0.8353, 0.7, 0.6477], ["Al", 0.6908, 0.1258, 0.7761], ["Al", 0.4606, 0.6922, 0.8351], ["O", 0.4047, 0.2622, 0.7446], ["Al", 0.8753, 0.3317, 0.9424], ["O", 0.8492, 0.1852, 0.751], ["O", 0.4805, 0.9865, 0.6443], ["In", 0.5064, 0.6495, 0.9329], ["Al", 0.7688, 0.2405, 0.7242], ["In", 0.1212, 0.9634, 0.7362], ["O", 0.1461, 0.6386, 0.7022], ["In", 0.146, 0.165, 0.672], ["Al", 0.9745, 0.5409, 0.8515], ["O", 0.3458, 0.4925, 0.8338], ["O", 0.3375, 0.4086, 0.7725], ["O", 0.797, 0.7859, 0.8883], ["O", 0.0265, 0.3915, 0.917], ["O", 0.364, 0.8634, 0.6874], ["O", 0.3882, 0.6634, 0.7967], ["Al", 0.9421, 0.8549, 0.672], ["O", 0.0173, 0.4893, 0.9616], ["Al", 0.3559, 0.0015, 0.6674]]}, "structure_after_r2scan": {"lattice_angstrom": [[9.567, 5.524, 0.0], [-9.567, 5.524, 0.0], [0.0, 0.0, 46.163]], "sites_fractional": [["Ga", 0.0005, 0.5067, 0.6072], ["Ga", 0.1661, 0.8364, 0.6085], ["Ga", 0.9959, 0.0007, 0.6067], ["Ga", 0.1648, 0.3385, 0.6078], ["Ga", 0.3379, 0.6695, 0.6082], ["Ga", 0.3296, 0.1665, 0.6076], ["Ga", 0.4963, 0.501, 0.6084], ["Ga", 0.668, 0.8475, 0.61], ["Ga", 0.4977, 0.0043, 0.6054], ["Ga", 0.6598, 0.3372, 0.6082], ["Ga", 0.8297, 0.6719, 0.6084], ["Ga", 0.8353, 0.1747, 0.6051], ["N", 0.1701, 0.6715, 0.5947], ["N", 0.3286, 0.0011, 0.593], ["N", 0.1633, 0.1692, 0.5944], ["N", 0.3321, 0.5021, 0.5935], ["N", 0.5009, 0.8376, 0.5935], ["N", 0.4953, 0.3344, 0.5936], ["N", 0.6627, 0.6741, 0.5957], ["N", 0.8326, 0.0052, 0.5932], ["N", 0.6657, 0.1733, 0.5937], ["N", 0.8298, 0.504, 0.5947], ["N", 0.9989, 0.8347, 0.594], ["N", 0.0022, 0.3423, 0.5929], ["Ga", 0.1681, 0.6677, 0.552], ["Ga", 0.3323, 0.9999, 0.5513], ["Ga", 0.1667, 0.1673, 0.5519], ["Ga", 0.3334, 0.5003, 0.5517], ["Ga", 0.5006, 0.8331, 0.5516], ["Ga", 0.4995, 0.3334, 0.5516], ["Ga", 0.666, 0.668, 0.5526], ["Ga", 0.8328, 0.9997, 0.5513], ["Ga", 0.6666, 0.1679, 0.5514], ["Ga", 0.8328, 0.5005, 0.552], ["Ga", 0.0003, 0.8332, 0.5517], ["Ga", 0.0015, 0.3351, 0.5512], ["N", 0.0, 0.5, 0.5377], ["N", 0.1667, 0.8333, 0.5377], ["N", 0.0, 0.0, 0.5377], ["N", 0.1667, 0.3333, 0.5377], ["N", 0.3333, 0.6667, 0.5377], ["N", 0.3333, 0.1667, 0.5377], ["N", 0.5, 0.5, 0.5377], ["N", 0.6667, 0.8333, 0.5377], ["N", 0.5, 0.0, 0.5377], ["N", 0.6667, 0.3333, 0.5377], ["N", 0.8333, 0.6667, 0.5377], ["N", 0.8333, 0.1667, 0.5377], ["Ga", 0.0, 0.5, 0.4953], ["Ga", 0.1667, 0.8333, 0.4953], ["Ga", 0.0, 0.0, 0.4953], ["Ga", 0.1667, 0.3333, 0.4953], ["Ga", 0.3333, 0.6667, 0.4953], ["Ga", 0.3333, 0.1667, 0.4953], ["Ga", 0.5, 0.5, 0.4953], ["Ga", 0.6667, 0.8333, 0.4953], ["Ga", 0.5, 0.0, 0.4953], ["Ga", 0.6667, 0.3333, 0.4953], ["Ga", 0.8333, 0.6667, 0.4953], ["Ga", 0.8333, 0.1667, 0.4953], ["N", 0.1667, 0.6667, 0.4814], ["N", 0.3333, 1.0, 0.4814], ["N", 0.1667, 0.1667, 0.4814], ["N", 0.3333, 0.5, 0.4814], ["N", 0.5, 0.8333, 0.4814], ["N", 0.5, 0.3333, 0.4814], ["N", 0.6667, 0.6667, 0.4814], ["N", 0.8333, 1.0, 0.4814], ["N", 0.6667, 0.1667, 0.4814], ["N", 0.8333, 0.5, 0.4814], ["N", 0.0, 0.8333, 0.4814], ["N", 1.0, 0.3333, 0.4814], ["Ga", 0.1667, 0.6667, 0.439], ["Ga", 0.3333, 1.0, 0.439], ["Ga", 0.1667, 0.1667, 0.439], ["Ga", 0.3333, 0.5, 0.439], ["Ga", 0.5, 0.8333, 0.439], ["Ga", 0.5, 0.3333, 0.439], ["Ga", 0.6667, 0.6667, 0.439], ["Ga", 0.8333, 1.0, 0.439], ["Ga", 0.6667, 0.1667, 0.439], ["Ga", 0.8333, 0.5, 0.439], ["Ga", 0.0, 0.8333, 0.439], ["Ga", 1.0, 0.3333, 0.439], ["N", 0.0, 0.5, 0.4251], ["N", 0.1667, 0.8333, 0.4251], ["N", 0.0, 0.0, 0.4251], ["N", 0.1667, 0.3333, 0.4251], ["N", 0.3333, 0.6667, 0.4251], ["N", 0.3333, 0.1667, 0.4251], ["N", 0.5, 0.5, 0.4251], ["N", 0.6667, 0.8333, 0.4251], ["N", 0.5, 0.0, 0.4251], ["N", 0.6667, 0.3333, 0.4251], ["N", 0.8333, 0.6667, 0.4251], ["N", 0.8333, 0.1667, 0.4251], ["Ga", 0.0, 0.5, 0.3828], ["Ga", 0.1667, 0.8333, 0.3828], ["Ga", 0.0, 0.0, 0.3828], ["Ga", 0.1667, 0.3333, 0.3828], ["Ga", 0.3333, 0.6667, 0.3828], ["Ga", 0.3333, 0.1667, 0.3828], ["Ga", 0.5, 0.5, 0.3828], ["Ga", 0.6667, 0.8333, 0.3828], ["Ga", 0.5, 0.0, 0.3828], ["Ga", 0.6667, 0.3333, 0.3828], ["Ga", 0.8333, 0.6667, 0.3828], ["Ga", 0.8333, 0.1667, 0.3828], ["N", 0.1667, 0.6667, 0.3689], ["N", 0.3333, 1.0, 0.3689], ["N", 0.1667, 0.1667, 0.3689], ["N", 0.3333, 0.5, 0.3689], ["N", 0.5, 0.8333, 0.3689], ["N", 0.5, 0.3333, 0.3689], ["N", 0.6667, 0.6667, 0.3689], ["N", 0.8333, 1.0, 0.3689], ["N", 0.6667, 0.1667, 0.3689], ["N", 0.8333, 0.5, 0.3689], ["N", 0.0, 0.8333, 0.3689], ["N", 1.0, 0.3333, 0.3689], ["H", 0.3333, 1.0, 0.3468], ["H", 0.1667, 0.1667, 0.3468], ["H", 0.3333, 0.5, 0.3468], ["H", 0.5, 0.8333, 0.3468], ["H", 0.6667, 0.6667, 0.3468], ["H", 0.6667, 0.1667, 0.3468], ["H", 0.8333, 0.5, 0.3468], ["H", 0.0, 0.8333, 0.3468], ["H", 1.0, 0.3333, 0.3468], ["Ga", 0.0046, 0.4994, 0.0014], ["Ga", 0.1709, 0.8292, 0.0004], ["Ga", 0.0029, 0.9952, 0.0006], ["Ga", 0.166, 0.3232, 0.9981], ["Ga", 0.333, 0.6562, 0.9982], ["Ga", 0.3351, 0.1618, 0.9998], ["Ga", 0.5027, 0.4926, 0.0009], ["Ga", 0.6662, 0.8283, 0.9987], ["Ga", 0.4993, 0.9983, 0.9976], ["Ga", 0.6752, 0.3292, 0.0004], ["Ga", 0.8352, 0.6652, 0.0046], ["Ga", 0.8365, 0.1642, 0.0012], ["N", 0.1725, 0.6637, 0.014], ["N", 0.3358, 0.9967, 0.0137], ["N", 0.1685, 0.1607, 0.0141], ["N", 0.334, 0.4904, 0.0132], ["N", 0.4977, 0.8292, 0.0119], ["N", 0.5055, 0.3274, 0.0138], ["N", 0.6653, 0.6636, 0.0146], ["N", 0.8345, 0.9949, 0.0132], ["N", 0.667, 0.1607, 0.0138], ["N", 0.8373, 0.4978, 0.0154], ["N", 0.0035, 0.8313, 0.0151], ["N", 0.0039, 0.3303, 0.0141], ["Ga", 0.168, 0.6665, 0.0561], ["Ga", 0.3343, 0.9999, 0.0558], ["Ga", 0.1672, 0.1665, 0.0561], ["Ga", 0.3329, 0.4984, 0.0556], ["Ga", 0.4992, 0.833, 0.055], ["Ga", 0.5008, 0.3324, 0.0561], ["Ga", 0.6656, 0.6666, 0.0566], ["Ga", 0.8334, 0.9989, 0.0559], ["Ga", 0.6661, 0.1655, 0.056], ["Ga", 0.8339, 0.499, 0.0571], ["Ga", 0.0015, 0.8341, 0.0569], ["Ga", 0.0013, 0.3329, 0.0561], ["N", 0.0, 0.5, 0.0701], ["N", 0.1667, 0.8333, 0.0701], ["N", 0.0, 0.0, 0.0701], ["N", 0.1667, 0.3333, 0.0701], ["N", 0.3333, 0.6667, 0.0701], ["N", 0.3333, 0.1667, 0.0701], ["N", 0.5, 0.5, 0.0701], ["N", 0.6667, 0.8333, 0.0701], ["N", 0.5, 0.0, 0.0701], ["N", 0.6667, 0.3333, 0.0701], ["N", 0.8333, 0.6667, 0.0701], ["N", 0.8333, 0.1667, 0.0701], ["Ga", 0.0, 0.5, 0.1125], ["Ga", 0.1667, 0.8333, 0.1125], ["Ga", 0.0, 0.0, 0.1125], ["Ga", 0.1667, 0.3333, 0.1125], ["Ga", 0.3333, 0.6667, 0.1125], ["Ga", 0.3333, 0.1667, 0.1125], ["Ga", 0.5, 0.5, 0.1125], ["Ga", 0.6667, 0.8333, 0.1125], ["Ga", 0.5, 0.0, 0.1125], ["Ga", 0.6667, 0.3333, 0.1125], ["Ga", 0.8333, 0.6667, 0.1125], ["Ga", 0.8333, 0.1667, 0.1125], ["N", 0.1667, 0.6667, 0.1264], ["N", 0.3333, 1.0, 0.1264], ["N", 0.1667, 0.1667, 0.1264], ["N", 0.3333, 0.5, 0.1264], ["N", 0.5, 0.8333, 0.1264], ["N", 0.5, 0.3333, 0.1264], ["N", 0.6667, 0.6667, 0.1264], ["N", 0.8333, 1.0, 0.1264], ["N", 0.6667, 0.1667, 0.1264], ["N", 0.8333, 0.5, 0.1264], ["N", 0.0, 0.8333, 0.1264], ["N", 1.0, 0.3333, 0.1264], ["Ga", 0.1667, 0.6667, 0.1688], ["Ga", 0.3333, 1.0, 0.1688], ["Ga", 0.1667, 0.1667, 0.1688], ["Ga", 0.3333, 0.5, 0.1688], ["Ga", 0.5, 0.8333, 0.1688], ["Ga", 0.5, 0.3333, 0.1688], ["Ga", 0.6667, 0.6667, 0.1688], ["Ga", 0.8333, 1.0, 0.1688], ["Ga", 0.6667, 0.1667, 0.1688], ["Ga", 0.8333, 0.5, 0.1688], ["Ga", 0.0, 0.8333, 0.1688], ["Ga", 1.0, 0.3333, 0.1688], ["N", 0.0, 0.5, 0.1826], ["N", 0.1667, 0.8333, 0.1826], ["N", 0.0, 0.0, 0.1826], ["N", 0.1667, 0.3333, 0.1826], ["N", 0.3333, 0.6667, 0.1826], ["N", 0.3333, 0.1667, 0.1826], ["N", 0.5, 0.5, 0.1826], ["N", 0.6667, 0.8333, 0.1826], ["N", 0.5, 0.0, 0.1826], ["N", 0.6667, 0.3333, 0.1826], ["N", 0.8333, 0.6667, 0.1826], ["N", 0.8333, 0.1667, 0.1826], ["Ga", 0.0, 0.5, 0.225], ["Ga", 0.1667, 0.8333, 0.225], ["Ga", 0.0, 0.0, 0.225], ["Ga", 0.1667, 0.3333, 0.225], ["Ga", 0.3333, 0.6667, 0.225], ["Ga", 0.3333, 0.1667, 0.225], ["Ga", 0.5, 0.5, 0.225], ["Ga", 0.6667, 0.8333, 0.225], ["Ga", 0.5, 0.0, 0.225], ["Ga", 0.6667, 0.3333, 0.225], ["Ga", 0.8333, 0.6667, 0.225], ["Ga", 0.8333, 0.1667, 0.225], ["N", 0.1667, 0.6667, 0.2389], ["N", 0.3333, 1.0, 0.2389], ["N", 0.1667, 0.1667, 0.2389], ["N", 0.3333, 0.5, 0.2389], ["N", 0.5, 0.8333, 0.2389], ["N", 0.5, 0.3333, 0.2389], ["N", 0.6667, 0.6667, 0.2389], ["N", 0.8333, 1.0, 0.2389], ["N", 0.6667, 0.1667, 0.2389], ["N", 0.8333, 0.5, 0.2389], ["N", 0.0, 0.8333, 0.2389], ["N", 1.0, 0.3333, 0.2389], ["H", 0.3333, 1.0, 0.261], ["H", 0.1667, 0.1667, 0.261], ["H", 0.3333, 0.5, 0.261], ["H", 0.5, 0.8333, 0.261], ["H", 0.6667, 0.6667, 0.261], ["H", 0.6667, 0.1667, 0.261], ["H", 0.8333, 0.5, 0.261], ["H", 0.0, 0.8333, 0.261], ["H", 1.0, 0.3333, 0.261], ["Al", 0.8822, 0.9634, 0.8831], ["O", 0.7008, 0.0872, 0.814], ["O", 0.302, 0.9389, 0.9073], ["O", 0.8373, 0.6693, 0.964], ["Al", 0.4912, 0.7557, 0.7676], ["Al", 0.7009, 0.507, 0.9504], ["Al", 0.2711, 0.4805, 0.7993], ["O", 0.4724, 0.468, 0.6477], ["O", 0.5492, 0.6601, 0.7453], ["Al", 0.0471, 0.1757, 0.7865], ["O", 0.3147, 0.9946, 0.7428], ["O", 0.6093, 0.1862, 0.746], ["O", 0.3256, 0.3221, 0.6892], ["O", 0.4491, 0.157, 0.6918], ["O", 0.4724, 0.2642, 0.8042], ["In", 0.6619, 0.334, 0.8915], ["O", 0.926, 0.6535, 0.6906], ["Al", 0.3414, 0.4463, 0.8722], ["Al", 0.4899, 0.8489, 0.6645], ["Al", 0.4405, 0.2246, 0.8401], ["O", 0.2339, 0.6679, 0.9101], ["O", 0.7758, 0.7714, 0.6947], ["O", 0.4367, 0.6351, 0.8756], ["O", 0.7549, 0.9171, 0.7411], ["O", 0.2562, 0.8449, 0.7934], ["O", 0.2082, 0.1578, 0.9141], ["O", 0.535, 0.8431, 0.9115], ["O", 0.1512, 0.8228, 0.9614], ["O", 0.6453, 0.3477, 0.6488], ["Al", 0.3936, 0.0645, 0.9347], ["O", 0.8334, 0.1743, 0.9614], ["O", 0.1788, 0.3495, 0.6478], ["O", 0.6705, 0.9134, 0.649], ["O", 0.3454, 0.7425, 0.7454], ["In", 0.6757, 0.0122, 0.9351], ["O", 0.8596, 0.2049, 0.6442], ["O", 0.1644, 0.8343, 0.6494], ["O", 0.5298, 0.7962, 0.6977], ["O", 0.8941, 0.3525, 0.8519], ["O", 0.8076, 0.0443, 0.8628], ["Al", 0.3265, 0.7085, 0.7081], ["O", 0.0792, 0.3525, 0.793], ["O", 0.7201, 0.1449, 0.6922], ["O", 0.0435, 0.0241, 0.8637], ["O", 0.0455, 0.1078, 0.7507], ["Al", 0.6553, 0.7836, 0.7181], ["O", 0.0033, 0.7551, 0.7441], ["O", 0.6535, 0.8246, 0.959], ["O", 0.9286, 0.0387, 0.8102], ["O", 0.3912, 0.3125, 0.8655], ["Al", 0.3536, 0.2688, 0.7818], ["O", 0.6261, 0.8021, 0.8241], ["O", 0.9329, 0.1008, 0.6949], ["O", 0.3868, 0.809, 0.8517], ["Al", 0.4526, 0.1566, 0.7296], ["O", 0.3157, 0.6051, 0.959], ["O", 0.5998, 0.2337, 0.8514], ["O", 0.1026, 0.7044, 0.8666], ["O", 0.9946, 0.523, 0.6474], ["O", 0.1865, 0.1554, 0.7999], ["Al", 0.9617, 0.4213, 0.7882], ["O", 0.5987, 0.4659, 0.6966], ["In", 0.2419, 0.8657, 0.8378], ["In", 0.819, 0.3466, 0.6674], ["O", 0.3826, 0.4486, 0.9136], ["Al", 0.3704, 0.2973, 0.9316], ["Al", 0.3343, 0.4851, 0.6659], ["Al", 0.0727, 0.0121, 0.8256], ["O", 0.7313, 0.3701, 0.9607], ["Al", 0.8908, 0.0743, 0.7323], ["O", 0.1594, 0.3025, 0.8727], ["O", 0.7058, 0.5219, 0.9137], ["O", 0.3769, 0.668, 0.6477], ["Al", 0.9839, 0.5914, 0.724], ["In", 0.9529, 0.2504, 0.8831], ["O", 0.8201, 0.5374, 0.8668], ["Al", 0.9963, 0.8094, 0.9497], ["In", 0.4138, 0.4532, 0.7282], ["O", 0.7812, 0.3123, 0.7939], ["O", 0.3209, 0.5431, 0.7011], ["O", 0.7561, 0.2288, 0.9117], ["In", 0.0402, 0.7164, 0.7859], ["O", 0.9911, 0.7478, 0.9139], ["O", 0.5347, 0.4847, 0.9608], ["O", 0.8551, 0.4105, 0.7112], ["Al", 0.0767, 0.6745, 0.67], ["Al", 0.7559, 0.9737, 0.8274], ["O", 0.0006, 0.5326, 0.7589], ["O", 0.0129, 0.5575, 0.8148], ["Al", 0.1597, 0.5313, 0.9372], ["Al", 0.3939, 0.7609, 0.8881], ["Al", 0.1567, 0.7743, 0.9029], ["O", 0.484, 0.2345, 0.917], ["O", 0.9757, 0.9951, 0.6467], ["Al", 0.7957, 0.0676, 0.6695], ["O", 0.0069, 0.9729, 0.9595], ["Al", 0.2111, 0.1677, 0.8755], ["Al", 0.7472, 0.606, 0.6817], ["O", 0.0935, 0.9657, 0.6924], ["O", 0.5394, 0.9436, 0.7714], ["Al", 0.8309, 0.6611, 0.8922], ["O", 0.3418, 0.1628, 0.9601], ["O", 0.1551, 0.2828, 0.9591], ["O", 0.5027, 0.0225, 0.9572], ["O", 0.2761, 0.0675, 0.8469], ["Al", 0.3611, 0.89, 0.7634], ["O", 0.9236, 0.0775, 0.914], ["O", 0.3257, 0.1461, 0.6477], ["O", 0.0402, 0.8448, 0.8186], ["Al", 0.0688, 0.1295, 0.9379], ["Al", 0.7407, 0.2484, 0.8304], ["Al", 0.4794, 0.3209, 0.6714], ["O", 0.8279, 0.6996, 0.6478], ["Al", 0.6809, 0.1263, 0.7764], ["Al", 0.4519, 0.6939, 0.8351], ["O", 0.3951, 0.2624, 0.7448], ["Al", 0.8716, 0.3328, 0.9423], ["O", 0.8384, 0.1843, 0.7511], ["O", 0.4735, 0.9857, 0.6444], ["In", 0.5028, 0.6509, 0.9328], ["Al", 0.7586, 0.2406, 0.7245], ["In", 0.112, 0.9646, 0.7364], ["O", 0.1368, 0.6376, 0.7024], ["In", 0.138, 0.1635, 0.6723], ["Al", 0.9664, 0.5437, 0.8513], ["O", 0.337, 0.4942, 0.834], ["O", 0.3283, 0.4101, 0.7727], ["O", 0.7898, 0.7889, 0.8887], ["O", 0.0222, 0.3944, 0.9168], ["O", 0.3558, 0.8624, 0.6873], ["O", 0.3795, 0.6651, 0.7968], ["Al", 0.9341, 0.8546, 0.6721], ["O", 0.014, 0.4896, 0.9618], ["Al", 0.3495, 0.0016, 0.6676]]}, "definitions": "The barrier for holes is the channel's valence edge less the insulator's, and that for electrons is the insulator's conduction edge less the channel's. By our own rule, the glass's valence edge passes over one filled level for every 20 anions, which in oxides usually puts it 0.2 to 0.7 eV under the highest, and with nitrogen can put it further. Its conduction edge passes over up to as many empty levels that are spread over fewer than ten atoms.", "run_times": ["r²SCAN and HSE06 on the channel's crystal (4 atoms): 11 s on 16 vCPUs (Intel Xeon).", "melt, quench and vibrations of the glass with PET-MAD, 6 runs (125 atoms): 2,620 to 3,454 s each on 4 vCPUs (AMD EPYC).", "r²SCAN relaxation of the glass in the DFT code, 6 runs (125 atoms): 129 to 639 s each on 16 vCPUs (AMD EPYC, Intel Xeon).", "levels of the glass in the DFT code, once with HSE06 and twice with dielectric-dependent PBE0, 6 runs (125 atoms): 150 to 293 s each on 16 vCPUs (AMD EPYC, Intel Xeon).", "melt and quench of the insulator on the channel with PET-MAD, 10 runs (302 atoms): 813 to 5,511 s each on 16 vCPUs (AMD EPYC, Intel Xeon).", "r²SCAN relaxation of the stack in the DFT code, 10 runs (392 atoms): 219 to 1,304 s each on 16 vCPUs (AMD EPYC, Intel Xeon)."]}